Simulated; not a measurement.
{"formula": "La5RuTe2", "space_group": "Pbam", "property": "Mössbauer parameters", "of": {"nucleus": "99Ru"}, "method": {"name": "r²SCAN+rVV10", "program": "dft", "known_error": "In our tests its isomer shifts missed 11 measured ones by 0.06 mm/s on average, of a range of 1.9."}, "notes": ["The parameters are for atoms at rest. Velocities are for the γ ray of 89.4 keV. The coupling is eQVzz, for the excited level's tabulated quadrupole moment Q of +231 mb (Stone, IAEA, INDC(NDS)-0833, 2021).", "The isomer shift is against Ru metal, from the density at the nucleus by a straight line that is fitted to the measured shifts of 11 sites. Four of those are complex ions, which we calculated in salts of our own choice. We haven't compared this nucleus's calculated couplings with measured ones.", "Spin–orbit coupling is left out, which can move the gradients at and beside Te. In our tests it moved some heavy elements' by next to nothing, and Bi's in Bi₂Se₃ by over half."], "values": {"sites": {"Ru": {"isomer_shift_mm_per_s": 0.28, "quadrupole_coupling_mm_per_s": 1.22, "Vzz_1e21_V_per_m2": 15.8, "asymmetry": 0.14, "Vzz_axis": "towards a neighbouring La"}}}, "structure": {"cell": {"a": 8.271, "b": 12.759, "c": 4.646}, "sites": [["La", "2a", 0, 0, 0], ["La", "4g", 0.1214, 0.307, 0], ["La", "4h", 0.2014, 0.559, 0.5], ["Ru", "2c", 0, 0.5, 0], ["Te", "4h", 0.0895, 0.8232, 0.5]], "relaxed_in": "r²SCAN+rVV10", "starting_structure": "a guess, made by putting other elements into another crystal's structure, and relaxing or resizing it with learned potentials"}, "ground_state": {"method": "r²SCAN+rVV10", "program": "dft", "energy_above_hull_meV_per_atom": 0, "magnetic_order": "none"}, "notes_on_the_results": {"notes": ["By Löwdin's projections, Ru's d orbitals hold 7.40 electrons, and dxy + dx²−y² − (dxz + dyz)/2 − dz² is +0.11, with z along the axis of Vzz. These counts move charge from anions to cations, so they compare only between sites with like neighbours, and to about 0.03 electron. A positive imbalance makes Vzz more positive, but uneven p orbitals, which aren't counted, often outweigh it."]}, "run_times": {"this_property": ["r²SCAN+rVV10 single point with electric field gradients, 2 runs (16 atoms): 20 s (180 k-points) and 29 s (384 k-points) on 16 vCPUs (AMD EPYC).", "r²SCAN+rVV10 single point (16 atoms, 180 k-points): 30 s on 16 vCPUs (AMD EPYC).", "Together these used 21 vCPU-minutes."]}}